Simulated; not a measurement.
{"formula": "FeO(OH)", "space_group": "Pnma", "property": "orbital make-up of the electronic states", "method": {"name": "r²SCAN+U (U = 2.5 eV on Fe), with Löwdin's projections of the states", "program": "our DFT code", "known_error": "In our tests on eleven compounds of Cr to Ni, VASP's U, which acts on other orbitals than our DFT code's, gave the d states 1 to 9 points more of the valence edge, in one made the lowest empty state another band's, and moved the d states' centre up by up to 0.4 eV and the anion's p down by up to 0.6 in the five where those were compared, while another choice of orbitals often changes a share by 10 to 60% of itself."}, "notes": ["Our DFT code projects the states on free atoms' orbitals, made orthogonal by Löwdin's method, and our own script averages over energy, so counts and shares are approximate.", "A shell's centre is the mean energy of the middle 80% of its filled states, over all its element's atoms, and its marks are the means around their 10% and 90% points. Its count includes its share of the bonds, so a formally empty shell has one too.", "What a shell has below the lowest energy that is counted, as in the 2s bands of N, O and F, is left out, so its count can be short.", "Energies are from the valence-band top, and states are counted down to −12 eV. A shell may have gaps between its marks, so its centre is a mean and needn't be a level. Weight in a distant band can pull a mark far out, and the centre too.", "The U lowers the filled states of the shell that it acts on and raises the empty ones, so these figures depend on its size.", "The shares of the highest filled and the lowest empty state are means over any states that are degenerate with them. Those within 0.3 eV can differ, since a flatter band nearby can outweigh that state.", "The rest of the states lies in shells that aren't named, such as most elements' outer s, or in no orbital, as between the atoms. Most metals' empty p shells aren't projected on, so their neighbours' counts and shares take in part of that weight.", "The remaining notes are on the crystal's structure and ground state.", "In our tests on oxides, the gap in r²SCAN with a U missed measured ones by 0.5 eV on average, and was about as often too wide as too narrow.", "r²SCAN+U can choose the wrong magnetic order, or give one to a crystal that really has none."], "values": {"filled_shells": {"Fe 3d": {"electrons_per_atom": 5.6, "centre_eV": -5.71, "lower_mark_eV": -7.3, "upper_mark_eV": -1.8}, "O 2p": {"electrons_per_atom": 5.2, "centre_eV": -3.31, "lower_mark_eV": -7.0, "upper_mark_eV": -0.9}, "H 1s": {"electrons_per_atom": 0.3, "centre_eV": -6.59, "lower_mark_eV": -8.0, "upper_mark_eV": -3.8}}, "shares_within_0.3_eV_of_the_valence_band_top_percent": {"O 2p": 77, "Fe 3d": 22, "the rest": 1}, "shares_within_0.3_eV_of_the_conduction_band_bottom_percent": {"Fe 3d": 92, "O 2p": 6, "the rest": 2}, "shares_of_the_highest_filled_state_percent": {"O 2p": 80, "Fe 3d": 19, "the rest": 1}, "shares_of_the_lowest_empty_state_percent": {"Fe 3d": 93, "O 2p": 4, "the rest": 3}}, "structure": {"cell": {"a": 9.986, "b": 3.027, "c": 4.615}, "sites": [["Fe", "4c", 0.1464, 0.25, 0.0522], ["O", "4c", 0.3013, 0.25, 0.8001], ["O", "4c", 0.4458, 0.25, 0.3038], ["H", "4c", 0.414, 0.25, 0.1021]], "relaxed_in": "r²SCAN+U (U = 2.5 eV on Fe)", "starting_structure": "a measured one from the Crystallography Open Database"}, "ground_state": {"method": "r²SCAN+U", "program": "our DFT code", "energy_above_hull_meV_per_atom": 0, "magnetic_order": "antiferromagnetic"}, "run_times": {"this_property": ["Our DFT code, r²SCAN+U single point with density of states (16 atoms, 144 k-points, 1,296-point k-mesh for the density of states, spin-polarised): 80 s on 16 vCPUs (AMD EPYC)."]}}